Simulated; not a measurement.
{"property": "migration barrier, by several methods", "host": "MoS2", "host_structure": "bulk 2H", "defect": "interstitial Li", "charge": 1, "unpaired_electrons": 0, "definition": "The highest point of the lowest path that was found on which the guest can travel without end in at least one direction, counted from the defect's lowest form (a form is a relaxed local minimum), at a fixed charge and spin. As for diffusion in equilibrium, the path needn't pass through that form, though a guest that starts there has to get out of it first. The guest may take a host atom's site while that atom stays beside it (within 3.3 Å for the lowest form, unless the path has a lower one, and about 4.7 Å on the way, or 0.3 Å more in the larger cell). It leaves out the energy to form the defect, and any trapping at others. That path is r²SCAN's, for travel within the (0 0 1) plane. Only this charge was tried. It needn't be the stable one at a given Fermi level.", "in_every_method": "The structures are r²SCAN's, in fixed supercells on the host's measured lattice (Physical Review B 65, 092105, 2002), and the other methods' values are at those. A method shares the doubts of those that it builds on. There is no zero-point, thermal or spin–orbit term, and the two functionals have no added dispersion term. The values are for supercells with no spin polarisation, and a state with opposite moments on two parts of the defect can be lower. A charged cell has a uniform background, and no correction, which would nearly cancel in a barrier.", "check_against_measurements": "Only the two functionals were set against measurements of anything like this defect. The search can miss a lower form or path, which no later method would mend, and a measured barrier can include trapping or be along a harder direction.", "methods": [{"method": "r²SCAN", "program": "dft", "how": "Plane-wave PAW DFT, on the host's measured lattice (Physical Review B 65, 092105, 2002), with the supercell fixed and all atoms free, but for one far atom in each layer, whose two coordinates along the layer were fixed to keep the layers in register. Forms were relaxed from many starts and joined by climbing-image elastic bands, in r²SCAN at 420 eV, in 72 sites with one mean-value k-point. The search then went on from its low forms and hops in 192 sites with one mean-value k-point. In all it took 54 relaxations and 19 bands in r²SCAN. r²SCAN's barrier is from single points on the deciding structures, at 520 eV with 2×2×2 k-points. Those runs were made earlier, and aren't among the times below.", "known_error": "It missed 10 loosely measured barriers of interstitials, most in nitrides, by 0.43 eV on average (at worst 1.15 too low).", "barrier_eV": 0.53}, {"method": "HSE06", "program": "dft", "how": "r²SCAN's value, plus the change from r²SCAN to HSE06 in self-consistent single points, in 72 sites at 520 eV with one mean-value k-point.", "known_error": "With its own structures it did about as well as r²SCAN on those.", "barrier_eV": 0.45}, {"method": "RPA+ on r²SCAN's orbitals", "program": "dft", "how": "r²SCAN's value, plus the change from r²SCAN to exact exchange with random-phase correlation and a local short-range correction, evaluated once on r²SCAN's orbitals. That is for the whole cell of 72 sites at 500 eV, without the cores' correlation, at the one k-point (½, ½, 0).", "known_error": "It wasn't checked on this sort of defect, and was no nearer than r²SCAN to other guests' measured barriers. Another k-point moved its change by up to 0.24 eV in a test with a small gap, and by 0.03 or less in four others.", "barrier_eV": 0.54, "each_run_with_its_scf": ["24.9 minutes on 32 vCPUs, with 23 GiB", "25.2 minutes on 32 vCPUs, with 23 GiB"]}, {"method": "RPA+ on HSE06's orbitals", "program": "dft", "how": "HSE06's value, plus the change from HSE06 to exact exchange with random-phase correlation and a local short-range correction, evaluated once on HSE06's orbitals. That is for the whole cell of 72 sites at 500 eV, without the cores' correlation, at the one k-point (½, ½, 0).", "known_error": "It wasn't checked on this sort of defect, and was no nearer than r²SCAN to other guests' measured barriers. Other k-points moved its change by up to 0.05 eV in five hops in Si and Ge.", "doubts": ["Some of these results are doubtful; see the notes after them."], "barrier_eV": 0.53, "each_run_with_its_scf": ["29.9 minutes on 32 vCPUs, with 29 GiB", "29.8 minutes on 32 vCPUs, with 29 GiB"], "notes_on_the_results": {"doubts": ["The program warned of gap_may_close, as given below."]}}, {"method": "CCSD(T) embedded in RPA+", "program": "dft", "how": "The value in RPA+ on HSE06's orbitals, plus the change when coupled cluster with singles, doubles and perturbative triples replaces it for 58 electrons on and around 1 Li and 7 S, in the same cell and at the same k-point. It keeps about 8 to 11 virtual natural orbitals for each occupied one, with an MP2 correction for more. The rest of the crystal stays in RPA+.", "known_error": "It wasn't checked on this sort of defect, and was no nearer than r²SCAN to other guests' measured barriers. A larger region or more virtual orbitals moved it by up to 0.03 eV in five simple closed-shell hops.", "doubts": ["Some of these results are doubtful; see the notes after them."], "barrier_eV": 0.53, "each_run_with_its_scf_and_rpa": ["69.2 minutes on 32 vCPUs, with 39 GiB", "71.3 minutes on 32 vCPUs, with 38 GiB"], "notes_on_the_results": {"doubts": ["The program warned of gap_may_close, as given below."]}}], "warnings_in_those_runs": {"gap_may_close": "In an SCF for embedding: The band gap may be spurious or overestimated because this calculation uses exact exchange with too few k-points.", "correlation_precision": "With these settings, the correlated method runs partly below double precision."}, "structures": {"about": "r²SCAN's places in the smaller cell, in Å, of the atoms near the change, at the minimum and then at the saddle, where like atoms are paired by nearness. The saddle needn't lie beside the minimum, so the arrows needn't show a single hop, and an atom's periodic image may be nearer to the guest than the place that is shown. A star marks CCSD(T)'s region.", "unit_cell_ang": [[3.169, 0.0, 0.0], [-1.585, 2.744, 0.0], [0.0, 0.0, 12.324]], "supercell_ang": [[9.507, 5.489, 0.0], [0.0, -10.978, 0.0], [0.0, 0.0, -12.324]], "atoms": ["Li* 0.00 0.00 0.00 → 0.00 -1.24 0.27", "S* 0.00 -1.85 -1.57 → -0.01 -1.89 -1.75", "S* 1.60 -0.92 1.57 → 1.66 -0.87 1.63", "S* -1.60 -0.92 1.57 → -1.66 -0.86 1.63", "S* 1.60 0.92 -1.57 → 1.57 0.88 -1.59", "S* -1.60 0.92 -1.57 → -1.58 0.88 -1.60", "S* 0.00 1.85 1.57 → 0.00 1.84 1.57", "S* 0.00 -3.65 1.55 → 0.01 -3.62 1.55", "Mo 0.00 -1.83 3.12 → 0.00 -1.80 3.14"]}, "run_times": ["r²SCAN single point, in the DFT code, 2 runs (73 atoms): 11 s each on 16 vCPUs (AMD EPYC).", "HSE06 single point, in the DFT code, 2 runs (73 atoms): 60 s each on 16 vCPUs (AMD EPYC).", "RPA+ single point on r²SCAN's orbitals, in the DFT code, 2 runs (73 atoms): 1,496 to 1,511 s each on 32 vCPUs (AMD EPYC).", "RPA+ single point on HSE06's orbitals, in the DFT code, 2 runs (73 atoms): 1,788 to 1,793 s each on 32 vCPUs (AMD EPYC).", "CCSD(T) within RPA+ single point on HSE06's orbitals, in the DFT code, 2 runs (73 atoms): 4,151 to 4,279 s each on 32 vCPUs (AMD EPYC)."]}